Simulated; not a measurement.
{"material": "Ge/AlAs₀.₈₁₂₅P₀.₁₂₅Sb₀.₀₆₂₅ on Ge(110)", "family": "junctions between semiconductors of different families", "design": {"substrate": "Ge", "face": "110", "first": "Ge", "second": "AlAs0.8125P0.125Sb0.0625"}, "junction": "Ge/AlAs₀.₈₁₂₅P₀.₁₂₅Sb₀.₀₆₂₅ on Ge(110)", "substrate": "Ge", "face": "110", "method": "VASP. Each layer is strained to the substrate's lattice and relaxed in r²SCAN+rVV10. Its band edges are HSE06's, plus the shift that spin–orbit coupling gives the valence edge in r²SCAN. A superlattice of the two, relaxed in r²SCAN, lines them up. An alloy's conduction edge is the centre of its lowest unfolded valley. Its valence edge comes from the centre of its cell's three top levels, split again by the standard three-band formula, with its parents' calculated splitting under this strain and the cell's own strength of spin–orbit coupling.", "check_against_measurements": {"summary": "Against 14 measured junctions between families, the barrier for holes missed by 0.38 eV on average and by up to 0.75. Ten have germanium or its tin alloy as one side, six of them from one laboratory, and all ten steps came out too large in size. Only two join a III–V to a II–VI, and both came out about 0.2 eV too small. The other two, with silicon and copper chloride, came out 0.6 eV too small, and silicon-rich layers were left out of these rules after that was seen. Ten were measured on (001), where the offset depends on the interface's make-up, and all were calculated on (110). Barriers for electrons missed by 0.34 on average, their changes were no better than predicting none, and the gaps weren't scored.", "properties": {"barrier for holes": {"bar": "missed, with values 0.38 eV off on average against a bar of 0.34, though its error in a change is 0.17 where predicting no change has 0.49", "least_change_taken_as_resolved": "0.65 eV"}}, "failed": {"barrier for electrons": "an error in a change of 0.34 eV, against a bar of 0.17 and 0.33 for predicting no change"}}, "limits": "The atoms are at rest and the interfaces abrupt. Each layer is taken as coherent and uniform, whether or not it could be grown so. This method's gaps are mostly too small, by up to about 0.3 eV in cubic III–V compounds, 0.5 in cubic II–VI ones and 0.9 in ZnO, so it can close a narrow gap that is really open. Real interfaces between families mix and dope each other, which is left out. Against the centre of the top levels in cells of 256 atoms, in r²SCAN without spin–orbit coupling, an alloy's valence edge was mostly within 0.04 eV, but up to 0.12 too low in alloys of very unlike anions, whose highest, partly localised level lay up to 0.18 above it. The small cell also mixes the valleys, so the conduction edge can lie 0.3 eV above the cell's lowest level, and is then uncertain by about 0.1.", "definition": "A barrier is the step in energy that a carrier meets in passing from the first layer into the second, as the mean of the superlattice's two interfaces. For electrons it is the second layer's conduction edge less the first's, and for holes the first layer's valence edge less the second's.", "barriers_eV": {"HSE06": {"electrons": -0.058, "holes": 1.143}, "HSE06 with spin–orbit coupling": {"electrons": -0.058, "holes": 1.135}}, "alignment_as_calculated": "of type II, with electrons in the second layer and holes in the first, whose edges lie 0.66 eV apart, though its smaller barrier is near enough to zero for the method's error to change the type", "first_layer": {"material": "Ge", "cell": "four atoms", "unstrained_a_by_Vegards_law_A": 5.65, "mean_strain_in_plane_percent": 0.0, "strain_along_growth_axis_percent": -0.0, "mean_tensile_stress_in_plane_GPa": -0.1, "mean_bond_lengths_A": {"Ge–Ge": 2.447}, "band_gap_eV": {"HSE06": 0.812, "HSE06 with spin–orbit coupling": 0.716}, "HSE06_valleys_above_conduction_edge_eV": {"L": [-0.0, -0.0, 0.0, 0.0], "Γ": [0.09], "Δ": [0.24, 0.24, 0.24], "X": [0.44, 0.44, 0.44]}, "r2SCAN_splitting_of_top_two_valence_bands_eV": 0.0, "structure_before_relaxing": {"cell_A": [[3.995, 0.0, 0.0], [0.0, 5.65, 0.0], [0.0, 0.0, 3.995]], "symbols": ["Ge", "Ge", "Ge", "Ge"], "positions_A": [[0.0, 0.0, 0.999], [0.0, 1.412, 2.996], [1.998, 2.825, 2.996], [1.998, 4.238, 0.999]]}, "structure_after_relaxing": {"cell_A": [[3.995, 0.0, 0.0], [0.0, 5.65, 0.0], [0.0, 0.0, 3.995]], "symbols": ["Ge", "Ge", "Ge", "Ge"], "positions_A": [[0.0, 0.0, 0.999], [0.0, 1.412, 2.996], [1.998, 2.825, 2.996], [1.998, 4.238, 0.999]]}}, "second_layer": {"material": "AlAs0.8125P0.125Sb0.0625", "cell": "one special quasirandom structure of 32 atoms", "unstrained_a_by_Vegards_law_A": 5.671, "mean_strain_in_plane_percent": -0.37, "strain_along_growth_axis_percent": 0.25, "mean_tensile_stress_in_plane_GPa": -0.6, "mean_bond_lengths_A": {"Al–As": 2.451, "Al–P": 2.394, "Al–Sb": 2.585}, "band_gap_eV": {"HSE06": 1.897, "HSE06 with spin–orbit coupling": 1.792}, "HSE06_valleys_above_conduction_edge_eV": {"X": [0.03, 0.02, 0.0], "Δ": [0.17, 0.17, 0.15], "L": [0.87, 0.86, 0.81, 0.81], "Γ": [0.9]}, "splitting_of_top_two_valence_bands_from_its_parents_under_this_strain_eV": 0.032, "small_cells_own_highest_level_above_the_valence_edge_eV": 0.012, "structure_before_relaxing": {"cell_A": [[7.99, 0.0, 0.0], [0.0, 11.3, 0.0], [0.0, 0.0, 8.038]], "symbols": ["Al", "As", "Al", "As", "Al", "As", "Al", "P", "Al", "As", "Al", "As", "Al", "As", "Al", "As", "Al", "As", "Al", "As", "Al", "Sb", "Al", "As", "Al", "As", "Al", "As", "Al", "P", "Al", "As"], "positions_A": [[0.0, 0.0, 1.005], [0.0, 1.412, 3.014], [1.998, 2.825, 3.014], [1.998, 4.238, 1.005], [0.0, 0.0, 5.024], [0.0, 1.412, 7.033], [1.998, 2.825, 7.033], [1.998, 4.238, 5.024], [0.0, 5.65, 1.005], [0.0, 7.062, 3.014], [1.998, 8.475, 3.014], [1.998, 9.888, 1.005], [0.0, 5.65, 5.024], [0.0, 7.062, 7.033], [1.998, 8.475, 7.033], [1.998, 9.888, 5.024], [3.995, 0.0, 1.005], [3.995, 1.412, 3.014], [5.993, 2.825, 3.014], [5.993, 4.238, 1.005], [3.995, 0.0, 5.024], [3.995, 1.412, 7.033], [5.993, 2.825, 7.033], [5.993, 4.238, 5.024], [3.995, 5.65, 1.005], [3.995, 7.062, 3.014], [5.993, 8.475, 3.014], [5.993, 9.888, 1.005], [3.995, 5.65, 5.024], [3.995, 7.062, 7.033], [5.993, 8.475, 7.033], [5.993, 9.888, 5.024]]}, "structure_after_relaxing": {"cell_A": [[7.99, 0.0, 0.0], [0.0, 11.3, 0.0], [0.0, 0.0, 8.04]], "symbols": ["Al", "As", "Al", "As", "Al", "As", "Al", "P", "Al", "As", "Al", "As", "Al", "As", "Al", "As", "Al", "As", "Al", "As", "Al", "Sb", "Al", "As", "Al", "As", "Al", "As", "Al", "P", "Al", "As"], "positions_A": [[0.007, 0.003, 1.004], [0.008, 1.423, 3.022], [1.997, 2.876, 3.058], [1.992, 4.272, 1.017], [-0.0, -0.006, 5.026], [0.012, 1.417, 7.029], [1.904, 2.952, 6.99], [1.99, 4.279, 5.012], [0.003, 5.678, 1.017], [0.006, 7.047, 3.024], [1.985, 8.45, 3.015], [1.983, 9.844, 1.011], [0.041, 5.643, 5.013], [0.006, 7.051, 7.027], [2.039, 8.435, 7.035], [1.983, 9.843, 5.019], [3.989, -0.074, 1.105], [3.986, 1.429, 3.023], [5.992, 2.839, 3.018], [5.999, 4.277, 1.02], [3.996, -0.084, 4.928], [3.988, 1.42, 7.03], [6.091, 2.916, 7.034], [5.999, 4.28, 5.012], [3.991, 5.692, 0.962], [3.989, 7.044, 3.022], [6.005, 8.44, 3.021], [6.007, 9.843, 1.012], [3.953, 5.658, 5.066], [3.987, 7.047, 7.027], [5.95, 8.425, 7.029], [6.007, 9.842, 5.019]]}}, "superlattice_before_relaxing": {"cell_A": [[7.99, 0.0, 0.0], [0.0, 11.3, 0.0], [0.0, 0.0, 32.061]], "symbols": ["Ge", "Ge", "Ge", "Ge", "Ge", "Ge", "Ge", "Ge", "Ge", "Ge", "Ge", "Ge", "Ge", "Ge", "Ge", "Ge", "Ge", "Ge", "Ge", "Ge", "Ge", "Ge", "Ge", "Ge", "Ge", "Ge", "Ge", "Ge", "Ge", "Ge", "Ge", "Ge", "Ge", "Ge", "Ge", "Ge", "Ge", "Ge", "Ge", "Ge", "Ge", "Ge", "Ge", "Ge", "Ge", "Ge", "Ge", "Ge", "Ge", "Ge", "Ge", "Ge", "Ge", "Ge", "Ge", "Ge", "Ge", "Ge", "Ge", "Ge", "Ge", "Ge", "Ge", "Ge", "Al", "As", "Al", "As", "Al", "As", "Al", "P", "Al", "As", "Al", "As", "Al", "As", "Al", "As", "Al", "As", "Al", "As", "Al", "Sb", "Al", "As", "Al", "As", "Al", "As", "Al", "P", "Al", "As", "Al", "As", "Al", "As", "Al", "As", "Al", "P", "Al", "As", "Al", "As", "Al", "As", "Al", "As", "Al", "As", "Al", "As", "Al", "Sb", "Al", "As", "Al", "As", "Al", "As", "Al", "P", "Al", "As"], "positions_A": [[7.99, 0.0, 0.999], [7.99, 1.412, 2.996], [1.998, 2.825, 2.996], [1.998, 4.238, 0.999], [7.99, 0.0, 4.994], [7.99, 1.412, 6.992], [1.998, 2.825, 6.992], [1.998, 4.238, 4.994], [7.99, 0.0, 8.989], [7.99, 1.412, 10.987], [1.998, 2.825, 10.987], [1.998, 4.238, 8.989], [7.99, 0.0, 12.984], [7.99, 1.412, 14.982], [1.998, 2.825, 14.982], [1.998, 4.238, 12.984], [7.99, 5.65, 0.999], [7.99, 7.062, 2.996], [1.998, 8.475, 2.996], [1.998, 9.888, 0.999], [7.99, 5.65, 4.994], [7.99, 7.062, 6.992], [1.998, 8.475, 6.992], [1.998, 9.888, 4.994], [7.99, 5.65, 8.989], [7.99, 7.062, 10.987], [1.998, 8.475, 10.987], [1.998, 9.888, 8.989], [7.99, 5.65, 12.984], [7.99, 7.062, 14.982], [1.998, 8.475, 14.982], [1.998, 9.888, 12.984], [3.995, 0.0, 0.999], [3.995, 1.412, 2.996], [5.993, 2.825, 2.996], [5.993, 4.238, 0.999], [3.995, 0.0, 4.994], [3.995, 1.412, 6.992], [5.993, 2.825, 6.992], [5.993, 4.238, 4.994], [3.995, 0.0, 8.989], [3.995, 1.412, 10.987], [5.993, 2.825, 10.987], [5.993, 4.238, 8.989], [3.995, 0.0, 12.984], [3.995, 1.412, 14.982], [5.993, 2.825, 14.982], [5.993, 4.238, 12.984], [3.995, 5.65, 0.999], [3.995, 7.062, 2.996], [5.993, 8.475, 2.996], [5.993, 9.888, 0.999], [3.995, 5.65, 4.994], [3.995, 7.062, 6.992], [5.993, 8.475, 6.992], [5.993, 9.888, 4.994], [3.995, 5.65, 8.989], [3.995, 7.062, 10.987], [5.993, 8.475, 10.987], [5.993, 9.888, 8.989], [3.995, 5.65, 12.984], [3.995, 7.062, 14.982], [5.993, 8.475, 14.982], [5.993, 9.888, 12.984], [0.007, 0.003, 16.985], [0.008, 1.423, 19.002], [1.997, 2.876, 19.039], [1.992, 4.272, 16.997], [7.99, 11.294, 21.007], [0.012, 1.417, 23.009], [1.904, 2.952, 22.97], [1.99, 4.279, 20.993], [0.003, 5.678, 16.997], [0.006, 7.047, 19.004], [1.985, 8.45, 18.996], [1.983, 9.844, 16.992], [0.041, 5.643, 20.993], [0.006, 7.051, 23.007], [2.039, 8.435, 23.016], [1.983, 9.843, 21.0], [3.989, 11.226, 17.085], [3.986, 1.429, 19.004], [5.992, 2.839, 18.999], [5.999, 4.277, 17.0], [3.996, 11.216, 20.909], [3.988, 1.42, 23.011], [6.091, 2.916, 23.015], [5.999, 4.28, 20.992], [3.991, 5.692, 16.943], [3.989, 7.044, 19.003], [6.005, 8.44, 19.002], [6.007, 9.843, 16.992], [3.953, 5.658, 21.047], [3.987, 7.047, 23.007], [5.95, 8.425, 23.01], [6.007, 9.842, 21.0], [0.007, 0.003, 25.025], [0.008, 1.423, 27.043], [1.997, 2.876, 27.079], [1.992, 4.272, 25.038], [7.99, 11.294, 29.047], [0.012, 1.417, 31.05], [1.904, 2.952, 31.011], [1.99, 4.279, 29.033], [0.003, 5.678, 25.038], [0.006, 7.047, 27.045], [1.985, 8.45, 27.036], [1.983, 9.844, 25.032], [0.041, 5.643, 29.034], [0.006, 7.051, 31.048], [2.039, 8.435, 31.056], [1.983, 9.843, 29.04], [3.989, 11.226, 25.126], [3.986, 1.429, 27.044], [5.992, 2.839, 27.039], [5.999, 4.277, 25.041], [3.996, 11.216, 28.949], [3.988, 1.42, 31.051], [6.091, 2.916, 31.055], [5.999, 4.28, 29.033], [3.991, 5.692, 24.983], [3.989, 7.044, 27.043], [6.005, 8.44, 27.042], [6.007, 9.843, 25.033], [3.953, 5.658, 29.087], [3.987, 7.047, 31.048], [5.95, 8.425, 31.05], [6.007, 9.842, 29.04]]}, "superlattice_after_relaxing": {"cell_A": [[7.99, 0.0, 0.0], [0.0, 11.3, 0.0], [0.0, 0.0, 32.061]], "symbols": ["Ge", "Ge", "Ge", "Ge", "Ge", "Ge", "Ge", "Ge", "Ge", "Ge", "Ge", "Ge", "Ge", "Ge", "Ge", "Ge", "Ge", "Ge", "Ge", "Ge", "Ge", "Ge", "Ge", "Ge", "Ge", "Ge", "Ge", "Ge", "Ge", "Ge", "Ge", "Ge", "Ge", "Ge", "Ge", "Ge", "Ge", "Ge", "Ge", "Ge", "Ge", "Ge", "Ge", "Ge", "Ge", "Ge", "Ge", "Ge", "Ge", "Ge", "Ge", "Ge", "Ge", "Ge", "Ge", "Ge", "Ge", "Ge", "Ge", "Ge", "Ge", "Ge", "Ge", "Ge", "Al", "As", "Al", "As", "Al", "As", "Al", "P", "Al", "As", "Al", "As", "Al", "As", "Al", "As", "Al", "As", "Al", "As", "Al", "Sb", "Al", "As", "Al", "As", "Al", "As", "Al", "P", "Al", "As", "Al", "As", "Al", "As", "Al", "As", "Al", "P", "Al", "As", "Al", "As", "Al", "As", "Al", "As", "Al", "As", "Al", "As", "Al", "Sb", "Al", "As", "Al", "As", "Al", "As", "Al", "P", "Al", "As"], "positions_A": [[7.994, 0.002, 1.014], [7.989, 1.506, 2.961], [2.001, 2.924, 2.966], [1.977, 4.307, 0.94], [7.991, 0.096, 4.976], [7.991, 1.502, 6.983], [1.999, 2.915, 7.001], [1.999, 4.312, 4.988], [7.991, 0.088, 8.984], [7.991, 1.499, 10.985], [1.998, 2.915, 11.007], [1.997, 4.328, 9.002], [7.991, 0.099, 12.99], [7.988, 1.436, 15.035], [1.998, 2.842, 14.957], [1.997, 4.337, 13.009], [7.992, 5.723, 1.073], [7.989, 7.171, 3.032], [1.991, 8.569, 3.024], [1.996, 9.868, 0.966], [7.99, 5.722, 4.997], [7.991, 7.147, 6.989], [1.997, 8.564, 7.002], [2.001, 9.985, 5.011], [7.99, 5.741, 8.99], [7.991, 7.148, 10.986], [1.997, 8.561, 11.005], [1.997, 9.972, 9.004], [7.99, 5.751, 12.987], [7.989, 7.089, 15.027], [1.997, 8.498, 14.946], [1.998, 9.985, 12.998], [3.993, -0.052, 1.151], [3.996, 1.504, 3.024], [5.99, 2.927, 2.982], [6.012, 4.309, 0.959], [3.995, 0.101, 5.021], [3.995, 1.504, 7.013], [5.992, 2.914, 7.006], [5.991, 4.313, 4.999], [3.995, 0.085, 8.998], [3.995, 1.5, 10.986], [5.992, 2.914, 11.003], [5.993, 4.328, 9.002], [3.995, 0.098, 12.98], [3.997, 1.437, 15.012], [5.992, 2.846, 14.943], [5.993, 4.338, 13.0], [3.993, 5.708, 0.977], [3.996, 7.165, 2.966], [6.0, 8.574, 3.016], [5.995, 9.868, 0.951], [3.996, 5.731, 4.962], [3.995, 7.148, 6.97], [5.994, 8.564, 7.0], [5.99, 9.985, 5.008], [3.995, 5.742, 8.979], [3.995, 7.148, 10.985], [5.994, 8.561, 11.006], [5.993, 9.972, 9.004], [3.995, 5.752, 12.994], [3.996, 7.089, 15.042], [5.993, 8.503, 14.953], [5.993, 9.986, 13.001], [0.002, -0.029, 17.016], [0.01, 1.343, 19.058], [1.998, 2.782, 19.074], [1.999, 4.175, 17.036], [7.991, 11.203, 21.033], [0.012, 1.337, 23.02], [1.904, 2.868, 22.964], [1.988, 4.209, 21.003], [0.001, 5.592, 16.979], [0.008, 6.96, 18.996], [1.991, 8.368, 18.981], [1.998, 9.84, 17.014], [0.042, 5.574, 20.999], [0.005, 6.975, 23.013], [2.04, 8.353, 23.009], [1.982, 9.756, 20.99], [3.993, 11.269, 16.975], [3.984, 1.345, 18.995], [5.992, 2.74, 19.02], [5.991, 4.174, 17.018], [3.995, 11.124, 20.893], [3.988, 1.335, 22.996], [6.091, 2.833, 23.002], [6.0, 4.21, 20.99], [3.994, 5.603, 17.011], [3.987, 6.961, 19.053], [5.999, 8.353, 18.996], [5.992, 9.838, 17.031], [3.952, 5.579, 21.081], [3.988, 6.97, 23.026], [5.948, 8.344, 23.004], [6.009, 9.755, 20.993], [0.007, -0.079, 25.025], [0.008, 1.342, 27.036], [1.997, 2.79, 27.049], [1.992, 4.191, 25.021], [7.99, 11.197, 29.025], [0.012, 1.355, 31.003], [1.892, 2.914, 30.978], [1.991, 4.196, 28.981], [0.003, 5.595, 25.036], [0.006, 6.968, 27.042], [1.987, 8.367, 27.011], [1.984, 9.767, 25.016], [0.041, 5.55, 29.025], [0.007, 7.002, 31.025], [2.048, 8.388, 31.047], [1.985, 9.759, 29.006], [3.99, 11.147, 25.12], [3.986, 1.347, 27.045], [5.992, 2.753, 27.012], [5.998, 4.195, 25.023], [3.995, 11.128, 28.951], [3.987, 1.377, 31.044], [6.103, 2.873, 31.038], [5.997, 4.194, 28.992], [3.992, 5.608, 24.987], [3.989, 6.965, 27.037], [6.003, 8.359, 27.015], [6.006, 9.767, 25.016], [3.952, 5.566, 29.069], [3.986, 6.982, 31.01], [5.941, 8.374, 31.034], [6.005, 9.759, 29.004]]}, "run_times": ["r²SCAN+rVV10 relaxation of a strained layer in VASP, 2 runs (4 to 32 atoms): 65 to 811 s each on 16 vCPUs (Intel Xeon).", "r²SCAN and HSE06 levels of a strained layer in VASP, 2 runs (4 to 32 atoms): 246 to 428 s each on 16 vCPUs (AMD EPYC, Intel Xeon).", "r²SCAN levels of a strained layer, without and with spin–orbit coupling, in VASP, 2 runs (4 to 32 atoms): 62 to 300 s each on 16 vCPUs (AMD EPYC, Intel Xeon).", "r²SCAN relaxation of the superlattice in VASP (128 atoms): 1,797 s on 60 vCPUs (AMD EPYC)."]}